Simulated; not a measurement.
{"formula": "KNiFe(PO4)2", "space_group": "P2_1/c", "property": "effective masses", "method": {"name": "r²SCAN+U without spin–orbit coupling or phonons, as the bare bands' conductivity masses, averaged over each edge's carriers at 300 K", "program": "The DFT code and BoltzTraP2 26.3.1"}, "notes": ["A carrier's mass is the harmonic mean over directions.", "The distance to the next band is the least at one k-point, among the states within 0.1 eV of the edge.", "A density-of-states mass is that of one band with both spins which would hold as many carriers.", "The moments are held in their order, which a real crystal may have lost at 300 K. Another order, even of nearly the same energy, can halve or double a heavy mass.", "Values are capped at 50 mₑ. A heavier mass is only rough, and the interpolation's noise can make it far too light.", "These masses can depend strongly on the U, and with the same U two codes differed by a quarter in one of our tests. Real carriers in such a crystal may hop as small polarons, which are left out.", "Coordinates of k are in the reciprocal axes of the conventional cell.", "The remaining notes are on the crystal's structure and ground state.", "In our tests on oxides, the gap in r²SCAN with a U missed measured ones by 0.5 eV on average, and was about as often too wide as too narrow.", "r²SCAN+U can choose the wrong magnetic order, or give one to a crystal that really has none."], "caution": "Some of these results are doubtful; see the notes after them.", "values": {"electron_mass_mₑ": "over 50", "electron_masses_by_direction_mₑ": {"along [10−1]": 43, "at 24° from the normal to the bc plane": "over 50", "along b": "over 50"}, "electron_density_of_states_mass_mₑ": 14, "effective_density_of_conduction_states_at_300_K_per_cm3": 1.3e+21, "conduction_bottom_at": "near k = (0.25, 0, 0.17)", "distance_to_the_next_conduction_band_of_its_spin_eV": 0.0, "distance_to_the_conduction_bottom_of_the_other_spin_eV": 1.5, "hole_mass_mₑ": 7.0, "hole_masses_by_direction_mₑ": {"along a": 3.0, "along b": 15, "normal to the ab plane": 39}, "hole_density_of_states_mass_mₑ": 4.5, "effective_density_of_valence_states_at_300_K_per_cm3": 2.4e+20, "valence_top_at": "zone-boundary point k = (0.5, 0, 0)", "distance_to_the_next_valence_band_of_its_spin_eV": 0.0, "distance_to_the_valence_top_of_the_other_spin_eV": 0.09}, "structure": {"cell": {"a": 5.106, "b": 14.507, "c": 9.24, "beta": 104.75}, "sites": [["K", "4e", 0.1816, 0.1772, 0.3151], ["Ni", "4e", 0.2429, 0.0446, 0.9605], ["Fe", "4e", 0.2279, 0.6289, 0.8829], ["P", "4e", 0.2562, 0.6716, 0.5365], ["P", "4e", 0.3077, 0.0062, 0.6789], ["O", "4e", 0.056, 0.0476, 0.7248], ["O", "4e", 0.0829, 0.5862, 0.4681], ["O", "4e", 0.1162, 0.7447, 0.9447], ["O", "4e", 0.2249, 0.5817, 0.0886], ["O", "4e", 0.2365, 0.6887, 0.6972], ["O", "4e", 0.4121, 0.0785, 0.5855], ["O", "4e", 0.4497, 0.1644, 0.9707], ["O", "4e", 0.4931, 0.0124, 0.1699]], "relaxed_in": "r²SCAN+U (U = 2.4 eV on Ni and 2.5 eV on Fe)", "starting_structure": "a calculated one from the Materials Project"}, "ground_state": {"method": "r²SCAN+U", "program": "dft", "energy_above_hull_meV_per_atom": 0, "magnetic_order": "ferrimagnetic", "kind_of_order_is_decided_in_this_method": false}, "notes_on_the_results": {"notes": ["Electrons, whose edge lies at a point near k = (0.25, 0, 0.17): 43.2 mₑ along [10−1], 95 at 24° from the normal to the bc plane and 120 along b, with a harmonic mean of 72. Their density-of-states mass, that of one band with both spins which would hold as many carriers as all their valleys do, is 14.2 mₑ. At the edge's own wavevector, the next band of its spin lies 0.02 eV higher. Among the states within 0.1 eV of the edge, that vertical distance falls to zero. The other spin's edge lies about 1.50 eV higher.", "The remaining notes are on the crystal's structure and ground state.", "The magnetic order is undecided, since the lowest states are too close to rank with confidence.", "The gap depends on the order: in r²SCAN+U and on the same k-points, another state, with opposed spins and no net moment, has a gap that is 0.20 eV wider."], "on_the_method": {"known_error": "We have no test on magnets or on bands as narrow as its electrons' and holes', whose masses depend strongly on the functional and the U, and whose real carriers often hop as small polarons."}}, "run_times": {"this_property": ["r²SCAN+U single point with band energies, 7 runs (52 atoms, 64 k-points, spin-polarised): from 70 s (bands at 2 k-points) to 4.0 min (bands at 160 k-points) on 16 vCPUs (AMD EPYC), summing to 19 min.", "BoltzTraP2, band interpolation and Boltzmann transport (52 atoms, 34 bands, 132 irreducible k-points): 6 s on 4 vCPUs (Intel Xeon).", "Together these used 5.1 vCPU-hours."]}}